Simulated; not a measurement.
{"formula": "HfMn2", "space_group": "P6_3/mmc", "property": "relaxed structure and ground state", "method": {"name": "r²SCAN", "program": "dft", "spin_orbit_shift_from": {"band gap": "r²SCAN+SOC", "formation energy": "r²SCAN+SOC"}, "in_general": "The crystal is relaxed with density functional theory in a plane-wave PAW code, using r²SCAN, a meta-GGA functional, with spin. DFT starts from a learned potential's guess (PET-MAD or PET-OMat) where that lies near the starting structure, and from the starting structure too where the guess goes far. A few collinear magnetic orders are tried wherever a moment survives, and the relaxation keeps the starting symmetry unless such an order lowers it. All this is at 0 K, for perfectly ordered crystals, without zero-point energy, spin–orbit coupling, a Hubbard U or long-range dispersion forces.", "caveats": ["In our tests r²SCAN made most magnetic metals' net moments too large, a few by over half. A weak moment can be several times too large, and even a large one may not be real.", "In tests, the formation energies of hafnium's oxides and nitrides differed by up to 0.07 eV per atom between programs that used the same functional."]}, "notes": ["In our tests r²SCAN made most magnetic metals' net moments too large, a few by over half. A weak moment can be several times too large, and even a large one may not be real."], "caution": "Some of these results are doubtful; see the notes after them.", "structure": {"cell": {"a": 5.154, "c": 8.262}, "sites": [["Hf", "4f", "1/3", "2/3", 0.0681], ["Mn", "2a", 0, 0, 0], ["Mn", "6h", 0.8289, 0.6578, 0.25]], "relaxed_in": "r²SCAN", "starting_structure": "a measured one from the Crystallography Open Database", "before_relaxation": {"space_group": "P6_3/mmc", "cell": {"a": 4.995, "c": 8.213}, "sites": [["Hf", "4f", "1/3", "2/3", 0.063], ["Mn", "2a", 0, 0, 0], ["Mn", "6h", 0.833, 0.666, 0.25]]}}, "values": {"volume_Å3_per_atom": 15.84, "density_g_per_cm3": 10.08, "formation_energy_eV_per_atom": -0.192, "cohesive_energy_eV_per_atom": 4.46, "band_gap_eV": 0.0, "formation_energy_with_spin_orbit_eV_per_atom": -0.195, "band_gap_with_spin_orbit_eV": 0.0, "magnetic_order": "antiferromagnetic", "net_spin_moment_μB_per_formula_unit": 0.0, "largest_atomic_spin_moment_μB": 3.19}, "measured": ["Measured at an unlisted temperature: a = 4.995 Å and c = 8.213 Å (Wernick and Haszko, Journal of Physics and Chemistry of Solids 18, 207, 1961; COD 1523075). The relaxed volume is 7.1% larger. In the measured cell, the relaxed fractional coordinates put every atom within 0.05 Å of its measured place."], "notes_on_the_results": {"notes": ["Relaxed HfMn₂: space group P6_3/mmc, 12 atoms in the primitive cell, 15.84 Å³ per atom, 10.08 g/cm³", "Neighbours: Hf has 12 Mn (6 at 2.98, 3 at 3.00 and 3 at 3.03 Å) and 4 Hf (1 at 3.01 and 3 at 3.18 Å). Mn1 has 6 Mn at 2.57 Å and 6 Hf at 3.03 Å [icosahedron]. Mn2 has 6 Mn (2 at 2.51, 2 at 2.57 and 2 at 2.64 Å) and 6 Hf (4 at 2.98 and 2 at 3.00 Å) [icosahedron].", "Formation energy: −0.192 eV per atom, from hcp Hf (space group P6_3/mmc) and antiferromagnetic δ-Mn (space group Im-3m, lower in r²SCAN than its usual form).", "Cohesive energy: 4.46 eV per atom, from free atoms. The elements' own are Hf 6.36, Mn 3.23. The calculated values leave out spin–orbit coupling, which lowers the cohesive energy of this crystal by 0.10 eV per atom, to 4.36. That estimate combines the change in its formation energy with those in the elements' own cohesive energies.", "Magnetism: antiferromagnetic, with no net moment. Spins are opposed in 2/3 of the Mn2–Mn2 pairs at 2.51 Å and in all of the Mn1–Mn2 pairs at 2.57 Å. The moments within atomic spheres, whose radii are about 0.4 of each atom's shortest bond and so grow with it, are Hf ±0.23; Mn1 ±3.19; Mn2 ±3.10 and ±2.98 μB.", "This is the lowest state found from 38 collinear starts. On one structure close to the final one, rougher runs with fewer k-points give the states these energies in meV per Mn, by the share of pairs that are opposed: this order (2/3 of Mn2–Mn2 at 2.51 Å and all of Mn1–Mn2 at 2.57 Å), −209; none of Mn2–Mn2 at 2.51 Å and all of Mn1–Mn2 at 2.57 Å, −147; 2/3 of Mn2–Mn2 at 2.51 Å and half of Mn1–Mn2 at 2.57 Å, −131; parallel on Mn1 and Mn2 with Hf opposed, 0. With each relaxed and with the full k-points, this state lies 199 meV per Mn below the state whose large Mn spins are parallel. The list leaves out further states, from −22 up.", "By our own fit to the orders' energies, the couplings compete. So a non-collinear order, which this search leaves out, may be lower.", "This order strains the crystal by up to 1.3% and shifts atoms by up to 0.06 Å, which is averaged out in the structure above.", "Band gap (r²SCAN): none, so it is a metal. The density of states at the Fermi level, averaged over about 0.1 eV, is 0.49 per eV per atom.", "In r²SCAN it is a metal with spin–orbit coupling and without it. The coupling hardly changes the density of states at the Fermi level.", "Spin moments in μB with the coupling (and without it, on the same k-mesh), given without their signs, and started from the ground state's own along c: Hf 0.22 (0.23), Mn 2.99 to 3.19 (2.99 to 3.19). Orbital moments aren't counted.", "In r²SCAN the coupling lowers the formation energy by 0.003 eV per atom, to −0.195."], "on_the_method": {"caveats": ["By our own fit to the orders' energies, the couplings compete. So a non-collinear order, which this search leaves out, may be lower."]}}, "run_times": {"this_calculation": ["r²SCAN single point, 7 runs (12 atoms, spin-polarised): from 23 s (75 k-points) to 4.1 min (245 k-points, light settings) on 4 vCPUs, summing to 7.4 min.", "r²SCAN single point (12 atoms, 245 k-points, spin-polarised, light settings): 3.8 min on 16 vCPUs (AMD EPYC).", "r²SCAN single point (24 atoms, 160 k-points, spin-polarised, light settings): 6.0 min on 32 vCPUs (AMD EPYC).", "r²SCAN relaxation, 9 runs (spin-polarised): from 12 s (12 atoms, 320 k-points, 6 steps) to 3.0 min (12 atoms, 320 k-points, 8 steps) on 16 vCPUs, summing to 8.8 min.", "r²SCAN single point, 19 runs (12 atoms, light settings): from 7 s (245 k-points) to 5.0 min (245 k-points, spin-polarised) on 4 vCPUs, summing to 14 min.", "r²SCAN single point, 18 runs (spin-polarised): from 10 s (12 atoms, 600 k-points) to 58 s (24 atoms, 160 k-points, light settings) on 16 vCPUs, summing to 8.3 min.", "r²SCAN single point with band energies (24 atoms, 224 k-points, bands at 135 k-points, spin-polarised): 96 s on 16 vCPUs (Intel Xeon).", "r²SCAN single point with density of states (24 atoms, 54 k-points, 432-point k-mesh for the density of states, spin-polarised): 75 s on 16 vCPUs (Intel Xeon).", "r²SCAN+SOC single point with density of states (24 atoms, 54 k-points, 432-point k-mesh for the density of states): 24 min on 16 vCPUs (Intel Xeon).", "Together these used 17 vCPU-hours."]}}